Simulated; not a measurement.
{"formula": "In2Ga4O9", "space_group": "P-3c1", "property": "infrared spectrum", "method": {"name": "r²SCAN, from the harmonic vibrations at Γ and the Born charges", "program": "dft", "known_error": "In our tests of r²SCAN on 200 measured infrared and Raman lines of 41 crystals, half of the frequencies were within 1.6% and nine in ten within 7%, soft ones worst, but no intensity was compared with a measurement."}, "notes": ["By symmetry, the optical modes are 7A1g + 15Eg, seen in Raman spectra alone; 7A2u + 14Eu, seen in infrared spectra alone; and 7A1u + 8A2g, seen in neither.", "Only a few kinds of bond are examined in naming a mode's motion, so it may also stretch others.", "The lines are at their harmonic, transverse frequencies. Stability away from Γ wasn't calculated. Intensities are areas, averaged over directions and for a mole of the formula as it's written. A relative one has the largest as 100, and is null where symmetry forbids the line. Brackets give the direction of the field that is absorbed. Only the main shares of the kinetic energy are given.", "The remaining notes are on the crystal's structure and ground state.", "The gap in r²SCAN is typically 20 to 30% too narrow, by our tests."], "structure": {"cell": {"a": 5.158, "c": 13.838}, "sites": [["In", "4c", 0, 0, 0.1397], ["Ga", "4d", "1/3", "2/3", 0.019], ["Ga", "4d", "1/3", "2/3", 0.3108], ["O", "6f", 0.6785, 0, 0.25], ["O", "12g", 0.0295, 0.3876, 0.419]], "relaxed_in": "r²SCAN", "starting_structure": "a calculated one from the Alexandria database"}, "values": {"infrared_active_lines": 21, "strongest_line_cm-1": 446, "its_intensity_km_per_mol": 3184, "total_intensity_km_per_mol": 10765, "highest_polar_longitudinal_frequency_cm-1": 665, "lines": [{"frequency_cm-1": 76, "symmetry": "Eg", "relative_intensity": null, "raman_active": true, "kinetic_energy": "Ga 43%, In 39%, O 18%"}, {"frequency_cm-1": 79, "symmetry": "Eu (⊥ c)", "relative_intensity": 0, "raman_active": false, "kinetic_energy": "Ga 44%, In 36%, O 20%"}, {"frequency_cm-1": 130, "symmetry": "A2u (∥ c)", "relative_intensity": 0, "raman_active": false, "kinetic_energy": "In 55%, Ga 42%"}, {"frequency_cm-1": 131, "symmetry": "A2g", "relative_intensity": null, "raman_active": false, "kinetic_energy": "In 93%"}, {"frequency_cm-1": 143, "symmetry": "Eg", "relative_intensity": null, "raman_active": true, "kinetic_energy": "In 76%"}, {"frequency_cm-1": 145, "symmetry": "A1u", "relative_intensity": null, "raman_active": false, "kinetic_energy": "Ga 72%"}, {"frequency_cm-1": 147, "symmetry": "A1g", "relative_intensity": null, "raman_active": true, "kinetic_energy": "Ga 68%, In 29%"}, {"frequency_cm-1": 149, "symmetry": "Eu (⊥ c)", "relative_intensity": 2, "raman_active": false, "kinetic_energy": "Ga 81%, O 16%"}, {"frequency_cm-1": 152, "symmetry": "A2g", "relative_intensity": null, "raman_active": false, "kinetic_energy": "Ga 91%"}, {"frequency_cm-1": 166, "symmetry": "A1u", "relative_intensity": null, "raman_active": false, "kinetic_energy": "In 64%, Ga 23%"}, {"frequency_cm-1": 193, "symmetry": "Eu (⊥ c)", "relative_intensity": 0, "raman_active": false, "kinetic_energy": "Ga 49%, In 41%"}, {"frequency_cm-1": 195, "symmetry": "A1g", "relative_intensity": null, "raman_active": true, "kinetic_energy": "Ga 61%, In 38%"}, {"frequency_cm-1": 204, "symmetry": "A2g", "relative_intensity": null, "raman_active": false, "kinetic_energy": "Ga 95%"}, {"frequency_cm-1": 208, "symmetry": "Eg", "relative_intensity": null, "raman_active": true, "kinetic_energy": "Ga 57%, In 36%"}, {"frequency_cm-1": 225, "symmetry": "A2u (∥ c)", "relative_intensity": 47, "raman_active": false, "kinetic_energy": "O 51%, Ga 43%", "motion": "stretches Ga–O"}, {"frequency_cm-1": 238, "symmetry": "Eu (⊥ c)", "relative_intensity": 0, "raman_active": false, "kinetic_energy": "Ga 48%, In 47%"}, {"frequency_cm-1": 246, "symmetry": "Eg", "relative_intensity": null, "raman_active": true, "kinetic_energy": "Ga 65%, In 28%"}, {"frequency_cm-1": 255, "symmetry": "Eu (⊥ c)", "relative_intensity": 2, "raman_active": false, "kinetic_energy": "Ga 60%, In 24%, O 16%"}, {"frequency_cm-1": 266, "symmetry": "A1g", "relative_intensity": null, "raman_active": true, "kinetic_energy": "Ga 65%, In 31%"}, {"frequency_cm-1": 269, "symmetry": "Eg", "relative_intensity": null, "raman_active": true, "kinetic_energy": "Ga 69%, O 30%"}, {"frequency_cm-1": 274, "symmetry": "Eg", "relative_intensity": null, "raman_active": true, "kinetic_energy": "Ga 77%, O 22%"}, {"frequency_cm-1": 293, "symmetry": "A1u", "relative_intensity": null, "raman_active": false, "kinetic_energy": "Ga 78%, In 18%"}, {"frequency_cm-1": 298, "symmetry": "Eg", "relative_intensity": null, "raman_active": true, "kinetic_energy": "O 78%, Ga 18%"}, {"frequency_cm-1": 300, "symmetry": "A2u (∥ c)", "relative_intensity": 36, "raman_active": false, "kinetic_energy": "Ga 58%, O 42%"}, {"frequency_cm-1": 302, "symmetry": "Eu (⊥ c)", "relative_intensity": 51, "raman_active": false, "kinetic_energy": "O 75%, Ga 25%", "motion": "stretches Ga–O"}, {"frequency_cm-1": 315, "symmetry": "Eg", "relative_intensity": null, "raman_active": true, "kinetic_energy": "O 76%, Ga 20%"}, {"frequency_cm-1": 315, "symmetry": "Eu (⊥ c)", "relative_intensity": 0, "raman_active": false, "kinetic_energy": "O 88%"}, {"frequency_cm-1": 342, "symmetry": "Eu (⊥ c)", "relative_intensity": 30, "raman_active": false, "kinetic_energy": "O 90%"}, {"frequency_cm-1": 352, "symmetry": "Eg", "relative_intensity": null, "raman_active": true, "kinetic_energy": "O 88%"}, {"frequency_cm-1": 393, "symmetry": "Eg", "relative_intensity": null, "raman_active": true, "kinetic_energy": "O 91%", "motion": "stretches Ga–O"}, {"frequency_cm-1": 399, "symmetry": "Eg", "relative_intensity": null, "raman_active": true, "kinetic_energy": "O 84%, Ga 15%", "motion": "stretches Ga–O"}, {"frequency_cm-1": 407, "symmetry": "Eu (⊥ c)", "relative_intensity": 23, "raman_active": false, "kinetic_energy": "O 87%", "motion": "stretches Ga–O"}, {"frequency_cm-1": 416, "symmetry": "A1g", "relative_intensity": null, "raman_active": true, "kinetic_energy": "O 96%"}, {"frequency_cm-1": 421, "symmetry": "A2g", "relative_intensity": null, "raman_active": false, "kinetic_energy": "O 95%"}, {"frequency_cm-1": 425, "symmetry": "Eu (⊥ c)", "relative_intensity": 9, "raman_active": false, "kinetic_energy": "O 89%", "motion": "stretches Ga–O"}, {"frequency_cm-1": 425, "symmetry": "A1u", "relative_intensity": null, "raman_active": false, "kinetic_energy": "O 86%"}, {"frequency_cm-1": 444, "symmetry": "A2g", "relative_intensity": null, "raman_active": false, "kinetic_energy": "O 98%"}, {"frequency_cm-1": 446, "symmetry": "Eu (⊥ c)", "relative_intensity": 100, "raman_active": false, "kinetic_energy": "O 91%", "motion": "stretches Ga–O"}, {"frequency_cm-1": 450, "symmetry": "Eg", "relative_intensity": null, "raman_active": true, "kinetic_energy": "O 97%"}, {"frequency_cm-1": 450, "symmetry": "A2u (∥ c)", "relative_intensity": 0, "raman_active": false, "kinetic_energy": "O 91%"}, {"frequency_cm-1": 517, "symmetry": "A2u (∥ c)", "relative_intensity": 28, "raman_active": false, "kinetic_energy": "O 98%", "motion": "stretches Ga–O"}, {"frequency_cm-1": 528, "symmetry": "A1g", "relative_intensity": null, "raman_active": true, "kinetic_energy": "O 99%"}, {"frequency_cm-1": 535, "symmetry": "A1u", "relative_intensity": null, "raman_active": false, "kinetic_energy": "O 98%"}, {"frequency_cm-1": 535, "symmetry": "Eu (⊥ c)", "relative_intensity": 5, "raman_active": false, "kinetic_energy": "O 98%", "motion": "stretches Ga–O"}, {"frequency_cm-1": 556, "symmetry": "Eg", "relative_intensity": null, "raman_active": true, "kinetic_energy": "O 97%", "motion": "stretches Ga–O"}, {"frequency_cm-1": 566, "symmetry": "A2g", "relative_intensity": null, "raman_active": false, "kinetic_energy": "O 98%", "motion": "stretches Ga–O"}, {"frequency_cm-1": 571, "symmetry": "Eu (⊥ c)", "relative_intensity": 4, "raman_active": false, "kinetic_energy": "O 97%"}, {"frequency_cm-1": 572, "symmetry": "A1g", "relative_intensity": null, "raman_active": true, "kinetic_energy": "O 99%", "motion": "stretches Ga–O"}, {"frequency_cm-1": 602, "symmetry": "Eu (⊥ c)", "relative_intensity": 0, "raman_active": false, "kinetic_energy": "O 98%", "motion": "stretches Ga–O"}, {"frequency_cm-1": 605, "symmetry": "A2u (∥ c)", "relative_intensity": 0, "raman_active": false, "kinetic_energy": "O 99%", "motion": "stretches Ga–O"}, {"frequency_cm-1": 610, "symmetry": "A1u", "relative_intensity": null, "raman_active": false, "kinetic_energy": "O 100%", "motion": "stretches Ga–O"}, {"frequency_cm-1": 647, "symmetry": "Eg", "relative_intensity": null, "raman_active": true, "kinetic_energy": "O 98%", "motion": "stretches Ga–O"}, {"frequency_cm-1": 653, "symmetry": "A1u", "relative_intensity": null, "raman_active": false, "kinetic_energy": "O 86%", "motion": "stretches Ga–O"}, {"frequency_cm-1": 654, "symmetry": "Eg", "relative_intensity": null, "raman_active": true, "kinetic_energy": "O 98%", "motion": "stretches Ga–O"}, {"frequency_cm-1": 658, "symmetry": "A2u (∥ c)", "relative_intensity": 0, "raman_active": false, "kinetic_energy": "O 94%", "motion": "stretches Ga–O"}, {"frequency_cm-1": 659, "symmetry": "A2g", "relative_intensity": null, "raman_active": false, "kinetic_energy": "O 94%", "motion": "stretches Ga–O"}, {"frequency_cm-1": 677, "symmetry": "A1g", "relative_intensity": null, "raman_active": true, "kinetic_energy": "O 97%", "motion": "stretches Ga–O"}, {"frequency_cm-1": 678, "symmetry": "A2g", "relative_intensity": null, "raman_active": false, "kinetic_energy": "O 96%", "motion": "stretches Ga–O"}]}, "ground_state": {"method": "r²SCAN", "program": "dft", "energy_above_hull_meV_per_atom": 51, "magnetic_order": "none"}, "notes_on_the_results": {"notes": ["The Born charges, as means over directions and each element's atoms, are 3.33 for In, 3.32 for Ga and −2.22 for O. A line's dipole needn't follow from the mean Born charges, since their principal values run from −2.67 to −1.64 for O."]}, "run_times": {"this_property": ["r²SCAN DFPT Γ-point phonons, permittivity and Born charges with their ground state (30 atoms, 54 k-points, further k-points of its own for the field's response): 84 s on 16 vCPUs (AMD EPYC)."]}}